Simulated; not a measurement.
{"formula": "BaCa2Zn2Si2", "space_group": "R-3m", "property": "plasma frequency and Fermi velocity", "method": {"name": "r²SCAN", "program": "The DFT code and BoltzTraP2 26.3.1", "known_error": "In our tests on 28 metals, its plasma frequencies missed the measured ones by 13% in the median and were mostly too high, most of all in the magnets Fe and FeSn, at 1.7 and 2.6 times the measured."}, "notes": ["BoltzTraP2 interpolated the bands from 144 irreducible k-points. The sums over the Fermi surface are at 300 K, without spin–orbit coupling. The plasma frequency is Drude's, unscreened. All electrons are taken to have one mean free path λ, which isn't calculated. Correlations that make electrons heavier are left out."], "structure": {"cell": {"a": 4.435, "c": 29.979}, "sites": [["Ba", "3a", 0, 0, 0], ["Ca", "6c", 0, 0, 0.1341], ["Zn", "6c", 0, 0, 0.4171], ["Si", "6c", 0, 0, 0.2504]], "relaxed_in": "r²SCAN", "starting_structure": "a calculated one from the Alexandria database"}, "values": {"plasma_frequency_eV": 2.82, "rms_fermi_velocity_1e5_m_per_s": 4.48, "resistivity_times_mean_free_path_1e-16_ohm_m2": 28.6, "lowest_plasma_frequency_eV": 1.32, "highest_plasma_frequency_eV": 3.32, "resistivity_times_mean_free_path_along_best_axis_1e-16_ohm_m2": 21.0, "resistivity_times_mean_free_path_along_worst_axis_1e-16_ohm_m2": 105}, "ground_state": {"method": "r²SCAN", "program": "dft", "energy_above_hull_meV_per_atom": 104, "magnetic_order": "none"}, "notes_on_the_results": {"notes": ["The plasma frequency is 3.32 eV in the ab plane and 1.32 along c, with a root mean square of 2.82. On their own k-mesh, these sums have 0.37 states per eV and atom at the Fermi level.", "The resistivity times λ is 21.0 × 10⁻¹⁶ Ω m² in the ab plane and 105 along c, with a harmonic mean of 28.6."]}, "run_times": {"this_property": ["r²SCAN single point with band energies, 2 runs (7 atoms, 338 k-points): 22 s (bands at 60 k-points) and 33 s (bands at 144 k-points) on 4 vCPUs (Intel Xeon).", "r²SCAN single point with band energies (7 atoms, 338 k-points, bands at 320 k-points): 16 s on 16 vCPUs (Intel Xeon).", "BoltzTraP2, band interpolation and Boltzmann transport, 2 runs (7 atoms, 3 bands): 3 s (60 irreducible k-points) and 3 s (144 irreducible k-points) on 4 vCPUs (AMD EPYC).", "Together these used 8.3 vCPU-minutes."]}}